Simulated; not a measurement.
{"formula": "Sr6Mg5In", "space_group": "Cmmm", "property": "relaxed structure and formation energy", "method": {"name": "r²SCAN", "program": "dft", "known_error": "On alloys and other crystals with few anions or none in our tests, it missed measured formation enthalpies by 0.05 eV per atom and volumes by 1.5% on average. Its competing phases and elements may have used any of our builds. Put on one zero, their energies agreed within 0.13 meV per atom in nine of ten, but about one magnetic run in fifty ended in another state."}, "notes": ["A learned potential took the relaxation's first steps, and DFT finished it. No distortion of lower symmetry was looked for, except any that an order of spins or orbitals brings, so the crystal may be unstable against one.", "The hull is built from a list of measured and predicted phases of these elements, in the same method. Most of those were relaxed by a learned potential and then loosely by DFT, which in a few left the potential's cell as it was.", "The states at the Fermi level are averaged over about 0.1 eV.", "A label such as Sr1 counts that element's sites, in the structure's order.", "The formation energy is relative to fcc Sr (ferromagnetic in r²SCAN, unlike the real metal; the moments lower that metal by about 8 meV per Sr atom), hcp Mg and tetragonal In.", "Our list of phases has no other structure of this formula, so none was compared."], "values": {"formation_energy_eV_per_atom": -0.137, "energy_above_hull_meV_per_atom": 47, "cohesive_energy_eV_per_atom": 1.95, "band_gap_eV": 0.0, "states_at_fermi_level_per_eV_per_atom": 0.78, "unenhanced_sommerfeld_coefficient_mJ_per_K2_per_mol_of_atoms": 1.84, "density_g_per_cm3": 2.92, "volume_Å3_per_atom": 36.15, "magnetic_order": "none", "dimensions_of_bonding": 3, "is_polar": false, "nearest_neighbours_Å": {"Sr–In": 3.54, "Sr–Mg": 3.57}, "neighbours": {"Sr1": "2 In at 3.57 Å, 6 Mg (2 at 3.64, 2 at 3.65 and 2 at 3.66 Å) and 5 Sr (1 at 4.08 and 4 at 4.10 Å)", "Sr2": "1 In at 3.54 Å, 7 Mg at 3.57 to 3.66 Å and 6 Sr at 4.10 to 4.26 Å", "Mg1": "8 Sr (4 at 3.57 and 4 at 3.65 Å)", "Mg2": "8 Sr (4 at 3.62 and 4 at 3.66 Å)", "Mg3": "8 Sr (2 at 3.58, 4 at 3.59 and 2 at 3.64 Å)", "In": "8 Sr (4 at 3.54 and 4 at 3.57 Å) [cube]"}, "lowest_mixture_of_other_formulas": [{"formula": "SrMg2", "space_group": "P6_3/mmc", "share_of_atoms": 0.625, "formation_energy_eV_per_atom": -0.111, "structure_is_from": "the Materials Project"}, {"formula": "Sr28In11", "space_group": "Imm2", "share_of_atoms": 0.295, "formation_energy_eV_per_atom": -0.388, "structure_is_from": "the Materials Project"}, {"formula": "Sr", "share_of_atoms": 0.08}], "energy_above_that_mixture_meV_per_atom": 47}, "structure": {"cell": {"a": 5.857, "b": 17.596, "c": 8.417}, "sites": [["Sr", "4k", 0, 0, 0.2579], ["Sr", "8n", 0, 0.337, 0.253], ["Mg", "2b", 0.5, 0, 0], ["Mg", "4i", 0, 0.1676, 0], ["Mg", "4j", 0, 0.1714, 0.5], ["In", "2c", 0.5, 0, 0.5]], "relaxed_in": "r²SCAN", "before_relaxation": {"source": "a calculated one from the Alexandria database", "space_group": "Cmmm", "cell": {"a": 5.818, "b": 17.431, "c": 8.521}, "sites": [["Sr", "4k", 0, 0, 0.2557], ["Sr", "8n", 0, 0.3361, 0.2521], ["Mg", "2b", 0.5, 0, 0], ["Mg", "4i", 0, 0.1672, 0], ["Mg", "4j", 0, 0.1693, 0.5], ["In", "2c", 0.5, 0, 0.5]]}}, "notes_on_the_results": {"notes": ["The relaxed crystal is itself among the listed phases, one from Alexandria.", "No lower state came from starting with parallel or opposed spins. The first, coarse run had moments, which died in the relaxation."]}, "run_times": {"relaxation_and_ground_state": ["The learned potential PET-MAD, first guess at the structure, which DFT may not use (12 atoms): 14 s on 4 vCPUs (AMD EPYC).", "r²SCAN single point, 9 runs (12 atoms): from 20 s (72 k-points, light settings) to 95 s (72 k-points, spin-polarised, light settings) on 4 vCPUs, summing to 6.7 min.", "r²SCAN relaxation, 3 runs (12 atoms): from 16 s (192 k-points, 4 steps) to 31 s (120 k-points, spin-polarised, 5 steps) on 16 vCPUs (AMD EPYC), summing to 75 s.", "r²SCAN single point with band energies (12 atoms, 120 k-points, bands at 115 k-points): 14 s on 16 vCPUs (AMD EPYC).", "Together these used 52 vCPU-minutes."]}}